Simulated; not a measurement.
{"formula": "U2Ru2Sn", "space_group": "P4/mbm", "property": "Bader charges", "method": {"name": "r²SCAN, with Bader's analysis of the density", "program": "our DFT code", "known_error": "In our tests on over 100 crystals, our DFT code's and VASP's mean charges of an element differed by 0.01 e in the median, and by about 0.3 e at most, in perchlorates, where our DFT code's match a calculation with all the electrons."}, "notes": ["A Bader charge is not an oxidation state: in a salt it's usually smaller, and in an alloy it also counts how the atoms share the space.", "Our own script averages the atoms' charges, and gives any maximum of the density on a bond between two like atoms of a non-metal or metalloid to those atoms.", "Electrons between the atoms, as in an electride, count as an atom's unless the density has a maximum there.", "The values leave out spin–orbit coupling.", "The remaining notes are on the crystal's structure and ground state.", "A partly filled 5f shell has several states in r²SCAN, and a calculation can end in one that is up to 0.1 eV per atom above the lowest, with another gap and another ranking of the magnetic orders. In our tests, r²SCAN's volumes for metals with moments on uranium ran from 4% too small to 7% too large.", "DFT can miss strong correlation in the 5f bands of uranium, so the real states at the Fermi level may be quite different.", "r²SCAN can give a metal moments that are too large, or that the real one lacks, and can choose the wrong order."], "caution": "The crystal's structure or ground state is in some doubt; see the notes after the results.", "values": {"mean_charges_e": {"U": 1.23, "Ru": -1.08, "Sn": -0.29}, "mean_basin_volumes_Å3": {"U": 19.8, "Ru": 19.4, "Sn": 22.7}}, "structure": {"cell": {"a": 7.533, "c": 3.559}, "sites": [["U", "4g", 0.1644, 0.6644, 0], ["Ru", "4h", 0.3573, 0.8573, 0.5], ["Sn", "2b", 0, 0, 0.5]], "relaxed_in": "r²SCAN", "starting_structure": "a calculated one from the Materials Project"}, "ground_state": {"method": "r²SCAN", "program": "our DFT code", "energy_above_hull_meV_per_atom": 14, "magnetic_order": "ferromagnetic"}, "notes_on_the_results": {"notes": ["The remaining notes are on the crystal's structure and ground state.", "The ground state's moments on uranium are the spins alone, without the orbital moments that spin–orbit coupling brings. The real moments on uranium, and their order, may be quite different, and in many such metals they vanish.", "Spin–orbit coupling takes the ground state's density of states at the Fermi level from 0.97 to 1.20 per eV per atom. So large a change may come from a sharp peak, and is then unreliable."]}, "run_times": {"this_property": ["Our DFT code, r²SCAN single point with Bader charges (10 atoms, 512 k-points, spin-polarised): 66 s on 16 vCPUs (AMD EPYC)."]}}